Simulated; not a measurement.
{"step": "MoO(CH3)* → MoO* + CH3*", "face": "Mo(110)", "about": "Part of a network of reactions for the thermal atomic layer deposition of Mo on itself. The slab was cut from the crystal at rev-vdW-DF2's lattice (a = 3.149 Å), and is 6.7 Å thick, with its lowest 50% of atoms held. In rev-vdW-DF2's tests of this slab with Cl, CO and an adatom, a finer k-mesh than the energies' moved an energy of adsorption by up to 0.03 eV (1.5%), a wider cell (where the site was the same) by 0.02 eV (0.8%), and more held layers by 0.02 eV (0.9%), where the percentages are of those energies' mean size. ", "method": "Plane-wave PAW DFT in our DFT code. rev-vdW-DF2 made the structures and vibrations, from starts that learned potentials proposed, and r²SCAN+rVV10, optB88-vdW and RPBE are single points on those structures. optB88-vdW is close kin to rev-vdW-DF2, so their agreement shows little, and RPBE has no dispersion, so it binds large fragments too weakly. A star marks what is adsorbed. Each fragment is alone in its cell on a clean face, where a film that grows is crowded and rough. Energies are electronic, with no zero-point energy unless they say so. The slab is Mo64, with its lowest 32 atoms held, in a cell of 1.12 nm² by 22.5 Å, with a dipole correction. Its k-mesh is 2×2 shifted for structures and 3×3 for energies, which are extrapolated from a Gaussian smearing of 0.2 eV. Each energy had a search for lower electronic states. rev-vdW-DF2's also tested for a magnet, and the other methods have spin only where it found one. Wavenumbers are with the slab held still, so by the reduced mass the stretch of a bond to one of its atoms is too low, by up to about half where that atom is much the lighter. Reactants and products are each at their lowest found, and apart, from runs that aren't among those timed here. Atoms count as bonded within 1.22 times the sum of their covalent radii plus 0.1 Å, and hollows of different stacking aren't told apart.", "search": "The learned potential PET-MAD began 18 scans and 40 guesses with the bonds half made, and refined the lowest, which it also tried at 24 other places. Another learned potential climbed from 32 copies of the lowest tops. DFT tried 2 of the lowest paths, and a lower one may exist. Moves between sites and conformers are taken to be faster than the step. One calculator jumped between all these structures, which is the likely cause of any warning on its trajectory's energy.", "known_errors": ["Against 15 barriers of small molecules on Ru, Rh, Ir and NiAl, derived from measurements (three are those of functionals that match molecular beams, one of them RPBE), the mean absolute error was 0.41 eV (46% of the mean size) in rev-vdW-DF2, 0.50 (55%) in r²SCAN+rVV10, 0.35 (39%) in optB88-vdW and 0.16 (18%) in RPBE. On average rev-vdW-DF2 put the 7 from the gas 0.56 eV (77%) too low, the 5 splittings on the surface 0.29 eV (31%) too low and the 3 recombinations 0.28 eV (22%) too high. In rev-vdW-DF2, 29 differences between them of over 0.2 eV (0.87 on average) were 58% off, and 86% had the right sign. So rev-vdW-DF2 missed our pass mark (0.2 eV and 25%, with differences under 50% off and 85% right in sign). RPBE met it. Trends between faces are barely tested. No measured case had a halogen, a precursor or a large ligand, or was on Mo or a silicide.", "In all 26 whole reactions that were checked against tabulated enthalpies (of metal halides, carbonyls and RuO₄), all four methods put the way from the gaseous precursor to the film too far uphill, by a mean 1.6 to 1.9 eV a molecule (47% to 57% of the mean size). Their spread doesn't show this error, and how it's shared among the steps is unknown.", "A random 162 steps were searched again on PET-MAD alone, about three times as hard and from another seed. In rev-vdW-DF2 its top was over 0.1 eV lower (about 14% of a typical barrier) in 24, and that much higher in 11. Only 10 of the lower ones were converged saddles that lead to the products, and those were at most 0.5 eV lower.", "As a test of the program alone, VASP made r²SCAN+rVV10 single points on the same structures for 1099 steps of smaller fragments without spin. Its barriers differed from our DFT code's by a mean 0.004 eV (0.6% of their mean size), and by at most 0.03."], "outcome": "The top is a saddle that was converged on DFT's forces, with a negative curvature along its mode. DFT relaxations from its two sides gave the structures before and after it. Those could stop at 0.05 eV/Å, so either may be a shelf and no true minimum.", "top_above_the_reactants_eV": {"rev-vdW-DF2": 0.37, "r²SCAN+rVV10": 0.39, "optB88-vdW": 0.41, "RPBE": 0.48, "range": "0.11 eV, 27% of their mean size (0.04 eV without RPBE)"}, "reaction_energy_eV": {"rev-vdW-DF2": 0.05, "r²SCAN+rVV10": 0.03, "optB88-vdW": 0.09, "RPBE": 0.16, "range": "0.13 eV, of values near zero (0.06 eV without RPBE)", "signs": "too near zero to tell"}, "rates": {"about": "By transition-state theory, at kT/h over the highest in free energy of the top and the two sides, with no tunnelling, diffusion or count of equivalent paths. Where two fragments meet, a constant is per site, and is to be multiplied by both coverages. The adsorbate's atoms vibrate harmonically on a rigid slab, with imaginary modes and those under 50 cm⁻¹ raised to that, which understates the entropy of what is loosely bound.", "°C": [200, 300, 400], "forward": {"rev-vdW-DF2_zero_point_change_to_the_top_eV": -0.04, "rev-vdW-DF2_prefactor_over_the_top_at_300_°C_per_s": "3.6e+12", "log10_rate_constant_per_s": {"rev-vdW-DF2": [9.0, 9.7, 10.1], "r²SCAN+rVV10": [8.8, 9.5, 9.9], "optB88-vdW": [8.5, 9.3, 9.8], "RPBE": [7.8, 8.6, 9.2], "range": [1.2, 1.1, 0.9], "range_without_RPBE": [0.5, 0.4, 0.3]}}, "backward": {"rev-vdW-DF2_zero_point_change_to_the_top_eV": -0.02, "rev-vdW-DF2_prefactor_over_the_top_at_300_°C_per_s": "4.4e+12", "log10_rate_constant_per_s": {"rev-vdW-DF2": [9.6, 10.1, 10.5], "r²SCAN+rVV10": [9.1, 9.7, 10.1], "optB88-vdW": [9.5, 10.0, 10.4], "RPBE": [9.5, 10.0, 10.4], "range": [0.5, 0.4, 0.4], "range_without_RPBE": [0.5, 0.4, 0.4]}}}, "in_rev-vdW-DF2": {"apart": {"MoO(CH3)*": "Mo to 4 Mo; C to 1 Mo; H to 1 Mo; O to 3 Mo", "MoO*": "Mo to 4 Mo; O to 3 Mo", "CH3*": "C to 3 Mo"}, "along_the_path": {"before": {"eV_against_the_top_on_the_structures_mesh": -0.11, "parting_Mo1–C2_Å": 2.44, "bonded": "Mo to 4 Mo; C to 2 Mo; H to 1 Mo; O to 3 Mo"}, "top": {"eV_against_the_top_on_the_structures_mesh": 0.0, "parting_Mo1–C2_Å": 2.77, "bonded": "Mo to 4 Mo; C to 3 Mo; H to 1 Mo; O to 2 Mo"}, "after": {"eV_against_the_top_on_the_structures_mesh": -0.16, "parting_Mo1–C2_Å": 3.53, "bonded": "Mo to 4 Mo; C to 3 Mo; H to 1 Mo; O to 3 Mo"}}, "at_the_top": {"bonds_to_the_slab_Å": {"Mo1–Mo(s)": [2.4, 2.56, 2.58, 3.15], "C2–Mo(s)": [2.42, 2.44, 2.46], "H4–Mo(s)": [2.09], "O6–Mo(s)": [2.05, 2.13]}, "own_bonds_Å": {"Mo1–H3": 2.17, "C2–H3": 1.14, "C2–H4": 1.14, "C2–H5": 1.12, "Mo1–O6": 1.99}, "bader_charge_e": -1.22, "bader_charges_e": {"Mo1": 0.42, "C2": -0.51, "H3": -0.05, "H4": -0.02, "H5": 0.03, "O6": -1.09}, "work_function_eV": {"clean": 4.84, "with_it": 4.3}, "d_band_centre_of_the_bonded_atoms_when_clean_eV": -0.21, "largest_move_of_a_slab_atom_Å": 0.17, "wavenumbers_cm-1": "100i 101 129 220 228 300 330 356 409 508 545 627 1196 1315 1380 2501 2512 2741", "structure_Å": "Mo1 0.00 0.00 1.84; C2 -1.15 2.52 1.85; H3 -1.00 1.73 2.67; H4 -0.27 3.21 2.06; H5 -2.01 3.07 2.33; O6 0.62 -1.88 1.63; Mo(s) -0.78 -1.65 0.04; Mo(s) -1.64 0.94 0.08; Mo(s) 2.04 -1.73 0.16; Mo(s) 1.20 0.93 -0.02; Mo(s) -2.57 3.46 0.07; Mo(s) 0.19 3.45 0.03"}}, "run_times": ["a search for a fragment's poses with the learned potential PET-MAD (70 atoms): 408 s on 16 vCPUs (Intel Xeon).", "a search for a step's saddles with the learned potential PET-MAD (70 atoms): 455 s on 16 vCPUs (Intel Xeon).", "rev-vdW-DF2 search for a saddle and its ends in our DFT code, with the learned potential PET-MAD choosing the steps (70 atoms): 1,039 s on 16 vCPUs (AMD EPYC).", "rev-vdW-DF2 relaxation of a slab in our DFT code (64 atoms): 29 s on 16 vCPUs (AMD EPYC).", "rev-vdW-DF2 single point on a slab in our DFT code, with a search for lower electronic states, 3 runs (64 to 70 atoms): 19 to 1,008 s each on 16 vCPUs (AMD EPYC, Intel Xeon).", "r²SCAN+rVV10 single point on a slab in our DFT code, with a search for lower electronic states, 2 runs (64 to 70 atoms): 123 to 202 s each on 16 vCPUs (AMD EPYC, Intel Xeon).", "optB88-vdW single point on a slab in our DFT code, with a search for lower electronic states, 2 runs (64 to 70 atoms): 37 to 52 s each on 16 vCPUs (AMD EPYC).", "RPBE single point on a slab in our DFT code, with a search for lower electronic states, 2 runs (64 to 70 atoms): 32 to 47 s each on 16 vCPUs (AMD EPYC).", "searches for saddles and their ends with a learned potential, and not DFT (70 atoms): 17 s on one shared H100.", "rev-vdW-DF2 force constants of an adsorbate by finite differences in our DFT code (70 atoms): 1,760 s on 16 vCPUs (Intel Xeon)."]}